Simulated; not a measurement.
{"formula": "CaLa2PdO6", "space_group": "P2_1/c", "property": "dielectric response", "method": {"name": "r²SCAN perturbation theory, at 0 K", "program": "dft", "known_error": "In our tests against measurements, in r²SCAN, electronic permittivities over 5, in transition metals' compounds, were typically 16% too high (12 crystals), and static ones under 20 in those compounds were 13% off (10, mostly measured at room temperature)."}, "notes": ["The indices and the reflectance, at normal incidence, hold well below the gap and above the vibrations, and the polarisability is by Clausius and Mossotti's relation. A single permittivity is a mean over directions, and the single index and the reflectance follow from the mean electronic permittivity. The principal indices are listed lowest first, and the birefringence is their spread.", "Tensors have x along a and y in the plane of a and b, and a Born tensor is that of the atom at its site's listed position, with a row for each direction of the field. An element's sites are numbered in the structure's order.", "The listed frequencies are harmonic, at Γ and transverse, with each degenerate set given once. Stability away from Γ wasn't calculated.", "The remaining notes are on the crystal's structure and ground state.", "In our tests on compounds of Rh, Ir, Pd, Pt or Au with oxygen or a halogen, the gap in r²SCAN was typically 30 to 50% narrower than HSE06's, which may itself be too wide."], "caution": "Some of these results are doubtful; see the notes after them.", "values": {"static_permittivity": 19.7, "electronic_permittivity": 5.26, "ionic_permittivity": 14.5, "refractive_index": 2.29, "principal_refractive_indices": [2.271, 2.299, 2.308], "birefringence": 0.036, "reflectance_below_the_gap": 0.154, "electronic_polarisability_Å3_per_formula_unit": 19.1, "static_permittivity_tensor": [[20.3, 0, 0.7], [0, 18.7, 0], [0.7, 0, 20.2]], "electronic_permittivity_tensor": [[5.26, 0, -0.05], [0, 5.32, 0], [-0.05, 0, 5.19]], "born_charges_e": [{"site": "Ca", "mean": 2.87, "tensor": [[2.79, -0.28, 0.43], [0.22, 2.99, 0.13], [-0.29, 0.21, 2.83]]}, {"site": "La", "mean": 4.24, "tensor": [[4.4, -0.29, -0.37], [-0.32, 4.32, 0.06], [0.16, 0.48, 4.0]]}, {"site": "Pd", "mean": 2.71, "tensor": [[2.73, -0.09, 0.08], [-0.23, 2.65, -0.15], [-0.17, 0.08, 2.75]]}, {"site": "O1", "mean": -2.37, "tensor": [[-2.41, -0.34, -0.49], [-0.38, -1.87, 0.3], [-0.53, 0.19, -2.82]]}, {"site": "O2", "mean": -2.33, "tensor": [[-2.71, 0.39, 0.28], [0.42, -2.26, -0.07], [0.32, 0.04, -2.02]]}, {"site": "O3", "mean": -2.34, "tensor": [[-2.05, -0.43, 0.33], [-0.38, -3.01, 0.58], [0.29, 0.56, -1.95]]}], "infrared_active_frequencies_cm-1": [77, 110, 124, 127, 139, 147, 155, 159, 186, 243, 260, 260, 271, 276, 290, 292, 303, 304, 308, 342, 355, 358, 375, 390, 390, 436, 444, 519, 520, 533, 551, 552, 566], "permittivity_that_each_adds": [0.0, 0.43, 0.1, 2.46, 0.04, 2.46, 1.95, 2.0, 0.24, 0.22, 0.05, 0.27, 0.02, 0.51, 0.29, 0.35, 0.04, 0.04, 0.01, 0.03, 0.3, 0.02, 0.36, 0.08, 0.57, 0.02, 0.01, 0.13, 0.47, 0.51, 0.14, 0.33, 0.01], "other_optical_frequencies_cm-1": [91, 97, 117, 122, 124, 152, 178, 197, 217, 231, 270, 279, 321, 362, 367, 374, 376, 455, 566, 571, 573, 603, 618, 622], "highest_polar_longitudinal_frequency_cm-1": 647}, "structure": {"cell": {"a": 5.681, "b": 5.91, "c": 9.891, "beta": 124.59}, "sites": [["Ca", "2a", 0, 0, 0], ["La", "4e", 0.2649, 0.0558, 0.749], ["Pd", "2d", 0.5, 0, 0.5], ["O", "4e", 0.1606, 0.0402, 0.267], ["O", "4e", 0.266, 0.6868, 0.0523], ["O", "4e", 0.379, 0.2171, 0.06]], "relaxed_in": "r²SCAN", "starting_structure": "a calculated one from the Alexandria database"}, "ground_state": {"method": "r²SCAN", "program": "dft", "energy_above_hull_meV_per_atom": 0, "magnetic_order": "none"}, "notes_on_the_results": {"notes": ["The k-mesh may be coarse for the vibrations. It wasn't refined further, since a small error in their forces would change the static permittivity by under 4%.", "Of the 14.5 that the ions add to the mean permittivity, 2.46 comes from the vibration at 127 cm⁻¹ (kinetic energy 39% O, 36% Pd and 21% La), 2.46 from that at 147 cm⁻¹ (35% Pd, 31% La and 24% O) and 2.00 from that at 159 cm⁻¹ (38% La, 34% Pd and 20% O). The lowest vibration that adds 0.1 or more is at 110 cm⁻¹ (81% La), and adds 0.43. The polar vibrations' mean frequency, weighted by what each adds and taken over inverse squares, is 167 cm⁻¹.", "The lowest optical vibration's kinetic energy is 82% La, and the highest one's 100% O.", "The structure's symmetry forbids piezoelectricity."]}, "run_times": {"this_property": ["r²SCAN DFPT Γ-point phonons, permittivity and Born charges with their ground state (20 atoms, 60 k-points, further k-points of its own for the field's response): 79 s on 16 vCPUs (Intel Xeon)."]}}